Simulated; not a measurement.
{"formula": "Na6SbP", "space_group": "P-6m2", "property": "effective masses", "method": {"name": "r²SCAN+rVV10 without spin–orbit coupling or phonons, as the bare bands' conductivity masses, averaged over each edge's carriers at 300 K", "program": "The DFT code and BoltzTraP2 26.3.1", "known_error": "In our tests against HSE06 with spin–orbit coupling, r²SCAN's mean masses were 8% off for the electrons of 12 semiconductors and 13% off for the holes of nine, which were mostly too light."}, "notes": ["A carrier's mass is the harmonic mean over directions.", "The distance to the next band is the least at one k-point, among the states within 0.1 eV of the edge.", "Spin–orbit coupling on its heavy atoms can change the masses markedly.", "Spin–orbit coupling splits a degenerate valence top, and can make the holes' density-of-states mass lighter.", "The remaining notes are on the crystal's structure and ground state.", "Without spin–orbit coupling, a narrow gap in r²SCAN+rVV10 of a compound of Sb, Te, Hg or Tl can be too wide as well as too narrow.", "With spin–orbit coupling a gap in r²SCAN+rVV10 is usually too narrow, so it needn't be nearer the real one than the gap without."], "values": {"electron_mass_mₑ": 0.14, "electron_masses_by_direction_mₑ": {"in the ab plane": 0.14, "along c": 0.13}, "electron_density_of_states_mass_mₑ": 0.13, "effective_density_of_conduction_states_at_300_K_per_cm3": 1.2e+18, "conduction_bottom_at": "Γ", "distance_to_the_next_conduction_band_eV": 1.92, "hole_mass_mₑ": 1.3, "hole_masses_by_direction_mₑ": {"in the ab plane": 0.91, "along c": 28}, "hole_density_of_states_mass_mₑ": 3.4, "effective_density_of_valence_states_at_300_K_per_cm3": 1.6e+20, "valence_top_at": "Γ", "distance_to_the_next_valence_band_eV": 0.0}, "structure": {"cell": {"a": 5.124, "c": 9.095}, "sites": [["Na", "1a", 0, 0, 0], ["Na", "1b", 0, 0, 0.5], ["Na", "2h", "1/3", "2/3", 0.3402], ["Na", "2i", "2/3", "1/3", 0.1788], ["Sb", "1c", "1/3", "2/3", 0], ["P", "1f", "2/3", "1/3", 0.5]], "relaxed_in": "r²SCAN+rVV10", "starting_structure": "a calculated one from the Open Quantum Materials Database"}, "ground_state": {"method": "r²SCAN+rVV10", "program": "dft", "energy_above_hull_meV_per_atom": 19, "magnetic_order": "none"}, "notes_on_the_results": {"notes": ["Two bands meet at the valence top, to within 5 meV."]}, "run_times": {"this_property": ["r²SCAN+rVV10 single point with band energies, 3 runs (8 atoms, 144 k-points): from 7 s (bands at 30 k-points) to 16 s (bands at 59 k-points) on 4 vCPUs, summing to 32 s.", "r²SCAN+rVV10 single point with band energies, 3 runs (8 atoms, 144 k-points): from 12 s (bands at 95 k-points) to 15 s (bands at 320 k-points) on 16 vCPUs (Intel Xeon), summing to 39 s.", "BoltzTraP2, band interpolation and Boltzmann transport (8 atoms, 6 bands, 214 irreducible k-points): 16 s on 4 vCPUs (Intel Xeon).", "Together these used 14 vCPU-minutes."]}}